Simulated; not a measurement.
{"formula": "C11H10N2O4", "space_group": "P-1", "property": "orbital make-up of the electronic states", "method": {"name": "r²SCAN+rVV10, with Löwdin's projections of the states", "program": "our DFT code", "known_error": "In our tests on 61 crystals, our DFT code and VASP agreed within 0.05 eV on a centre and 1 point on a share nine times in ten, but another choice of orbitals often changes a share by 10 to 60% of itself, and typically moves a centre by 0.1 eV, or by 0.3 for an early metal's d and 0.7 for a metal's p."}, "notes": ["Our DFT code projects the states on free atoms' orbitals, made orthogonal by Löwdin's method, and our own script averages over energy, so counts and shares are approximate.", "A shell's centre is the mean energy of the middle 80% of its filled states, over all its element's atoms, and its marks are the means around their 10% and 90% points. Its count includes its share of the bonds, so a formally empty shell has one too.", "Energies are from the valence-band top, and states are counted down to −12 eV. A shell may have gaps between its marks, so its centre is a mean and needn't be a level. Weight in a distant band can pull a mark far out, and the centre too.", "The shares of the highest filled and the lowest empty state are means over any states that are degenerate with them. Those within 0.3 eV can differ, since a flatter band nearby can outweigh that state.", "The rest of the states lies in shells that aren't named, such as most elements' outer s, or in no orbital, as between the atoms.", "The remaining notes are on the crystal's structure and ground state.", "In a crystal of molecules, the gap in r²SCAN+rVV10 was typically 35 to 45% narrower than by G₀W₀ in our tests."], "caution": "Some of these results are doubtful; see the notes after them.", "structure": {"cell": {"a": 5.523, "b": 9.238, "c": 11.451, "alpha": 67.86, "beta": 77.38, "gamma": 74.19}, "sites": [["C", "2i", 0.0281, 0.1963, 0.082], ["C", "2i", 0.1161, 0.6618, 0.91], ["C", "2i", 0.1799, 0.2568, 0.2178], ["C", "2i", 0.2493, 0.3488, 0.3826], ["C", "2i", 0.2958, 0.8748, 0.5826], ["C", "2i", 0.3308, 0.2469, 0.3105], ["C", "2i", 0.3593, 0.2344, 0.8109], ["C", "2i", 0.3962, 0.3389, 0.4705], ["C", "2i", 0.3751, 0.7725, 0.5119], ["C", "2i", 0.4146, 0.7084, 0.1769], ["C", "2i", 0.4406, 0.866, 0.6706], ["H", "2i", 0.0163, 0.1255, 0.0282], ["H", "2i", 0.0868, 0.5233, 0.8033], ["H", "2i", 0.0716, 0.4356, 0.37], ["H", "2i", 0.0515, 0.7301, 0.223], ["H", "2i", 0.1201, 0.9636, 0.5693], ["H", "2i", 0.2772, 0.5845, 0.9558], ["H", "2i", 0.2618, 0.7803, 0.4425], ["H", "2i", 0.3307, 0.4175, 0.5264], ["H", "2i", 0.3548, 0.0473, 0.1693], ["H", "2i", 0.3747, 0.9468, 0.7246], ["O", "2i", 0.1654, 0.3423, 0.7767], ["O", "2i", 0.1981, 0.7754, 0.2287], ["O", "2i", 0.3765, 0.0885, 0.8393], ["O", "2i", 0.4417, 0.6138, 0.1223], ["N", "2i", 0.0191, 0.6269, 0.8258], ["N", "2i", 0.2094, 0.1483, 0.1612]], "relaxed_in": "r²SCAN+rVV10", "starting_structure": "a measured one from the Crystallography Open Database"}, "values": {"filled_shells": {"C 2p": {"electrons_per_atom": 2.6, "centre_eV": -5.08, "lower_mark_eV": -9.8, "upper_mark_eV": -1.0}, "H 1s": {"electrons_per_atom": 0.6, "centre_eV": -6.63, "lower_mark_eV": -10.8, "upper_mark_eV": -3.2}, "O 2p": {"electrons_per_atom": 4.6, "centre_eV": -3.85, "lower_mark_eV": -7.8, "upper_mark_eV": -1.1}, "N 2p": {"electrons_per_atom": 3.6, "centre_eV": -6.5, "lower_mark_eV": -11.3, "upper_mark_eV": -2.5}}, "shares_within_0.3_eV_of_the_valence_band_top_percent": {"C 2p": 88, "N 2p": 8, "O 2p": 3, "the rest": 1}, "shares_within_0.3_eV_of_the_conduction_band_bottom_percent": {"C 2p": 74, "N 2p": 20, "O 2p": 1, "the rest": 4}, "shares_of_the_highest_filled_state_percent": {"C 2p": 91, "N 2p": 8, "O 2p": 1, "the rest": 1}, "shares_of_the_lowest_empty_state_percent": {"C 2p": 74, "N 2p": 21, "O 2p": 1, "the rest": 4}}, "ground_state": {"method": "r²SCAN+rVV10", "program": "our DFT code", "energy_above_hull_meV_per_atom": 190, "magnetic_order": "none"}, "notes_on_the_results": {"notes": ["What a shell has below the lowest energy that is counted, as in the 2s bands of N, O and F, is left out, so its count can be short. That limit may run through a band here, so the marks and centres of H 1s and N 2p may depend on it.", "The remaining notes are on the crystal's structure and ground state.", "Its volume ends 7% smaller than in the measured structure from which it began. The calculation leaves out thermal and zero-point expansion."]}, "run_times": {"this_property": ["Our DFT code, r²SCAN+rVV10 single point with density of states (54 atoms, 45 k-points, 462-point k-mesh for the density of states): 77 s on 16 vCPUs (AMD EPYC)."]}}